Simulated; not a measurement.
{"property": "core-level binding energies and their shifts (XPS)", "surface": "bare amorphous InGaZnO₄", "species": "WF6 (tungsten hexafluoride), adsorbed whole. Its W is bonded to 1 O of the surface; 1 of its F is bonded to 1 Ga of the surface; 1 of its F is bonded to 1 Zn of the surface. Within the slab 1 Ga–O bond opened.", "structure_from": "r²SCAN+rVV10 in our DFT code relaxed it, after a search with a learned potential. It's the lowest structure found in which the adsorbate stays whole, and its reactions, which may lead lower, weren't searched for. In that functional it lies at -2.56 eV from the clean slab and the free adsorbate.", "series": ["Core levels after adsorption of compounds of W on bare amorphous InGaZnO₄, changing the ligands", "Core levels after adsorption of the compounds MF6 on bare amorphous InGaZnO₄, changing the central atom M"], "slab": "The slab was cut from a glass that the learned potential PET-MAD-S 1.6 quenched from the melt, and that r²SCAN+rVV10 relaxed to zero stress. Its lower part is held, and carries three split water molecules. That potential placed the water, and annealed the slab, and r²SCAN+rVV10 then chose among several forms. Here its cell has 51 O, 12 Zn, 12 In, 12 Ga, 6 H, W and 6 F in all, on 1.16 nm², which makes 0.86 of the added species per nm². This is one patch of 1.2 nm² of one glass, whose sites differ from each other and from other patches'.", "definition": "A binding energy is the energy that takes one electron out of that atom's core shell, with the other electrons relaxed and the nuclei held, as in the main line of an X-ray photoelectron spectrum (XPS). It counts from the clean face's vacuum level, with the substrate's own lines held where they are on the clean face, as spectra are aligned in practice. A measured spectrum counts from the sample's Fermi level, and so lies several eV lower, so it's the distances between the lines here, the substrate's included, that compare with one. A shift is this line less the other, so that a positive one is a higher binding energy. Its initial-state part is the change in the depth of the shell's Kohn–Sham level without a hole, and its final-state part is the rest, which is negative where the hole is better screened. Satellites, multiplets and vibrations are left out.", "method": "Plane-wave PAW DFT in VASP 6.6.1, in r²SCAN, HSE06 and PBEsol, all on that one structure, with a cutoff of 450 eV, real-space projectors, Gaussian smearing of 0.05 eV, the Γ point, and the Coulomb kernel cut off across the vacuum. The PAW files are O, Zn, In_d, Ga_d, H, W_sv_GW and F. Each energy is the difference of two self-consistent total energies, with and without the hole (ΔSCF). The hole is spherical and has no spin, and the rest of the core is frozen. The runs have no spin. The electron leaves the slab. Our own classical correction turns the thin slab, with a hole in every cell, into a thick solid with one hole. It treats the hole as a charge in a layered dielectric (after Komsa and Pasquarello, Phys. Rev. Lett. 110, 095505, 2013), whose permittivity is the slab's own answer to a field in r²SCAN. With a hole the bands' fillings are held, with few or no empty bands, so VASP's warnings of too few bands and of their order are expected. The energy is minimised until a step gains under 3 meV, or for at most 16 steps (twice, if those still gain over 30), in PBEsol from the ground state's orbitals, and then in each other functional from the last one's. That aims at the state which grows out of the ground state, though where the hole pulls an empty level down, electrons can drift into it. Charges are Bader's, from critic2, and count the hole's own. They're only a rough guide to a shift, since a hole makes its atom's basin swell, and the border between two atoms of one element moves easily. So a species' gain of Bader electrons overstates what the hole draws from the slab, most of all where its atom is bonded to the surface. A bond here is a distance within about 0.4 Å of the sum of two covalent radii.", "scale": "The calculation gives only differences, so each functional is made to match one measured line of each element, which no shift depends on: W 4f7/2 at 31.4 eV from the Fermi level in tungsten (as given by the X-Ray Data Booklet), with HSE06 made to match r²SCAN on a smaller cell of it; F 1s at 694.31 eV in HF gas (as given by Beach, 1985); Zn 2p3/2 at 1021.8 eV from the Fermi level in zinc (as given by the X-Ray Data Booklet), with HSE06 made to match r²SCAN on ZnMe2 gas instead; O 1s at 539.9 eV in H2O gas (as given by Ozaki et al., 2016); Ga 2p3/2 at 1116.4 eV from the Fermi level in gallium (as given by the X-Ray Data Booklet), with HSE06 made to match r²SCAN on GaMe3 gas instead; In 3d5/2 at 443.9 eV from the Fermi level in indium (as given by the X-Ray Data Booklet), with HSE06 made to match r²SCAN on InMe3 gas instead. ", "known_errors": "Our lab check was on OH, water and small molecules on oxides, half of them on TiO₂. r²SCAN missed 14 measured shifts between two lines of one element in one sample by 0.30 eV on average, or 11% of their mean size (HSE06 by 0.31 eV and PBEsol by 0.29 eV), and by 1.1 at most, and had the right sign in 14 of the 14 of 0.2 eV or more. It missed 4 distances between lines of unlike elements by 0.34 eV on average, or 0.16% (HSE06 by 0.26 eV and PBEsol by 0.53 eV), and by 0.5 at most. That met our own marks. It had no case like this one, with such a species on this sort of substrate, so these values' errors may be larger. A transition metal's own line in a compound is less sure: r²SCAN missed 6 measured shifts of Ti, Cr, Fe and Co between gases by 0.45 eV on average, or 18% (HSE06 by 0.30 eV). The scale of W, Zn, Ga and In is set in a metallic crystal, and carries over to other materials less well. On such scales r²SCAN's binding energies of gases were off from measurements by -0.1 to +0.1 eV for Sn, -1.2 to -0.3 eV for Ti, -1.1 to -0.3 eV for Cr, +0.3 to +0.4 eV for Fe and +0.2 to +0.9 eV for Co (at most 0.3%), and no other element was tested. A distance between such a line and another element's has that error too, and shifts between like compounds should be surer. On the molecules by which we chose the PAW files, r²SCAN's shifts differed on average from those of all-electron PySCF, whose whole core relaxes, by 0.07 eV for W (1%; 4 molecules; 0.03 eV in the final-state part alone), 0.03 eV for F (3%; 8 molecules; 0.01 eV in the final-state part alone), 0.14 eV for Zn (6%; 3 molecules; 0.29 eV in the final-state part alone), 0.03 eV for O (2%; 8 molecules; 0.05 eV in the final-state part alone), 0.04 eV for Ga (2%; 4 molecules; 0.29 eV in the final-state part alone) and 0.04 eV for In (2%; 3 molecules; 0.08 eV in the final-state part alone). In tests on a few insulators and semiconductors, a line moved by 0.03 eV on average and 0.16 at most with the holes twice as far apart, at the same coverage (21 holes, in PBEsol); by 0.03 eV on average and 0.10 at most with a thicker slab (9 holes, in PBEsol); by 0.01 eV on average and 0.08 at most with a finer k-mesh (15 holes, in PBEsol); by 0.03 eV on average and 0.13 at most with a cutoff of 600 eV and exact projectors (9 holes, in r²SCAN). Between our thin slabs of one compound, the distance of the substrate's own lines from each other varies by up to about 0.4 eV (0.7 in SrTiO₃). No shift of a surface species from a free molecule was checked against measurements, and such a one also has the error of the face's vacuum level. The lines are for this coverage, and include the field of the species in the other cells. In three PBEsol tests outside metals, a quarter of the coverage moved a line by 0.14 to 0.37 eV, or 14 to 27% of the species' change to the vacuum level. A line also depends on its structure: bonds 0.02 Å shorter moved one molecule's Hf 4f by 0.22 eV.", "doubts_on_the_structure": ["It counts as whole, but has 1 W–F bond stretched by over 18%, and so has gone part of the way to a reaction."], "substrate": {"about": "Its own lines are of a hole on one atom near the clean slab's middle, which is only 5 Å under its outermost atoms, moved by their initial-state shifts to the mean of that element's atoms there.", "binding_energy_eV": {"In 3d5/2": {"r²SCAN": 450.38, "HSE06": 450.5, "PBEsol": 450.19}, "Ga 2p3/2": {"r²SCAN": 1123.01, "HSE06": 1123.15, "PBEsol": 1122.76}, "Zn 2p3/2": {"r²SCAN": 1027.16, "HSE06": 1027.3, "PBEsol": 1027.0}, "O 1s": {"r²SCAN": 536.04, "HSE06": 536.05, "PBEsol": 536.09}}, "standard_deviation_of_those_atoms'_levels_in_r²SCAN_eV": {"In": 0.25, "Ga": 0.2, "Zn": 0.23, "O": 0.27}, "electronic_permittivity_in_the_slab's_middle_in_r²SCAN": 4.1, "change_of_the_vacuum_level_from_the_clean_face's_in_r²SCAN_eV": 0.43}, "lines": [{"line": "W 4f7/2", "atom": "W1", "which_is": "W in WF6, bonded to 6 F, and to O of the surface", "atoms_like_it_with_itself": 1, "bond_lengths_ang": {"F": [1.83, 1.84, 1.85, 1.96, 2.05, 2.24], "surface O": [1.79]}, "height_over_the_clean_face's_outermost_heavy_atom_ang": 1.1, "rerun": "So r²SCAN and HSE06 were run again from r²SCAN's own ground state, which stops sooner, with less of that transfer, and those are the values here. Where a transfer is real, the first value may be the better one. PBEsol's correction for the images takes the new dipole too. At first r²SCAN gave 43.22 eV.", "doubt": "Its energy was slow to settle, probably as electrons drifted into a level that the hole pulls down. So every functional's value may include some or all of that transfer, and a measured line may be split, or lie higher. The functionals differ by over 1 eV, which is far more than usual.", "binding_energy_eV": {"r²SCAN": 43.42, "HSE06": 43.96, "PBEsol": 42.7}, "shifts": [{"from": "free WF6's W bonded to 6 F", "eV": {"r²SCAN": -2.46, "HSE06": -2.48, "PBEsol": -2.48}, "initial-state_part_in_r²SCAN_eV": -0.7, "final-state_part_in_r²SCAN_eV": -1.76}], "in_r²SCAN": {"bader_charge_without_and_with_the_hole_e": [3.31, 3.15], "species'_gain_of_bader_electrons_with_the_hole": 0.5, "correction_for_the_hole's_images_already_included_eV": 2.91}}, {"line": "F 1s", "atom": "F2", "which_is": "F in WF6, bonded to W, and to Zn of the surface", "atoms_like_it_with_itself": 1, "bond_lengths_ang": {"W": [2.05], "surface Zn": [2.19]}, "height_over_the_clean_face's_outermost_heavy_atom_ang": -0.5, "binding_energy_eV": {"r²SCAN": 691.31, "HSE06": 691.33, "PBEsol": 691.17}, "shifts": [{"from": "free WF6's F bonded to W", "eV": {"r²SCAN": -2.09, "HSE06": -2.12, "PBEsol": -2.17}, "initial-state_part_in_r²SCAN_eV": -0.75, "final-state_part_in_r²SCAN_eV": -1.34}], "in_r²SCAN": {"bader_charge_without_and_with_the_hole_e": [-0.73, -0.05], "species'_gain_of_bader_electrons_with_the_hole": 0.16, "correction_for_the_hole's_images_already_included_eV": 2.83}}, {"line": "F 1s", "atom": "F3", "which_is": "F in WF6, bonded to W, and to Ga of the surface", "atoms_like_it_with_itself": 1, "bond_lengths_ang": {"W": [2.24], "surface Ga": [1.84]}, "height_over_the_clean_face's_outermost_heavy_atom_ang": 0.5, "binding_energy_eV": {"r²SCAN": 691.59, "HSE06": 691.61, "PBEsol": 691.47}, "shifts": [{"from": "free WF6's F bonded to W", "eV": {"r²SCAN": -1.81, "HSE06": -1.85, "PBEsol": -1.87}, "initial-state_part_in_r²SCAN_eV": -0.8, "final-state_part_in_r²SCAN_eV": -1.01}], "in_r²SCAN": {"bader_charge_without_and_with_the_hole_e": [-0.71, 0.0], "species'_gain_of_bader_electrons_with_the_hole": 0.21, "correction_for_the_hole's_images_already_included_eV": 2.89}}, {"line": "F 1s", "atom": "F4", "which_is": "F in WF6, bonded to W", "atoms_like_it_with_itself": 4, "bond_lengths_ang": {"W": [1.84]}, "height_over_the_clean_face's_outermost_heavy_atom_ang": 2.3, "doubt": "Its energy was slow to settle, probably as electrons drifted into a level that the hole pulls down. So every functional's value may include some or all of that transfer, and a measured line may be split, or lie higher. ", "binding_energy_eV": {"r²SCAN": 691.42, "HSE06": 691.52, "PBEsol": 691.33}, "shifts": [{"from": "free WF6's F bonded to W", "eV": {"r²SCAN": -1.97, "HSE06": -1.93, "PBEsol": -2.01}, "initial-state_part_in_r²SCAN_eV": -0.74, "final-state_part_in_r²SCAN_eV": -1.23}], "in_r²SCAN": {"bader_charge_without_and_with_the_hole_e": [-0.56, 0.07], "species'_gain_of_bader_electrons_with_the_hole": 0.27, "range_of_the_like_atoms'_initial-state_shifts_from_this_one_eV": [-0.31, 0.19], "correction_for_the_hole's_images_already_included_eV": 3.11}}, {"line": "Zn 2p3/2", "atom": "Zn5", "which_is": "surface Zn bonded to 3 O, and to F of the species", "atoms_like_it_with_itself": 1, "bond_lengths_ang": {"O": [1.9, 1.95, 2.06], "species F": [2.19]}, "height_over_the_clean_face's_outermost_heavy_atom_ang": -1.6, "binding_energy_eV": {"r²SCAN": 1027.63, "HSE06": 1027.8, "PBEsol": 1027.42}, "shifts": [{"from": "the substrate's own line", "eV": {"r²SCAN": 0.47, "HSE06": 0.5, "PBEsol": 0.43}, "initial-state_part_in_r²SCAN_eV": 0.05, "final-state_part_in_r²SCAN_eV": 0.42}], "in_r²SCAN": {"bader_charge_without_and_with_the_hole_e": [1.38, 1.98], "correction_for_the_hole's_images_already_included_eV": 2.63}}, {"line": "O 1s", "atom": "O6", "which_is": "surface O bonded to Ga, and to W of the species", "atoms_like_it_with_itself": 1, "bond_lengths_ang": {"Ga": [1.86], "species W": [1.79]}, "height_over_the_clean_face's_outermost_heavy_atom_ang": -0.2, "binding_energy_eV": {"r²SCAN": 537.95, "HSE06": 538.08, "PBEsol": 537.87}, "shifts": [{"from": "the substrate's own line", "eV": {"r²SCAN": 1.91, "HSE06": 2.04, "PBEsol": 1.79}, "initial-state_part_in_r²SCAN_eV": 1.54, "final-state_part_in_r²SCAN_eV": 0.37}], "in_r²SCAN": {"bader_charge_without_and_with_the_hole_e": [-1.02, -0.65], "correction_for_the_hole's_images_already_included_eV": 2.91}}, {"line": "Ga 2p3/2", "atom": "Ga7", "which_is": "surface Ga bonded to 3 O, and to F of the species", "atoms_like_it_with_itself": 1, "bond_lengths_ang": {"O": [1.79, 1.84, 1.87], "species F": [1.84]}, "height_over_the_clean_face's_outermost_heavy_atom_ang": -1.2, "binding_energy_eV": {"r²SCAN": 1124.12, "HSE06": 1124.3, "PBEsol": 1123.84}, "shifts": [{"from": "the substrate's own line", "eV": {"r²SCAN": 1.1, "HSE06": 1.15, "PBEsol": 1.08}, "initial-state_part_in_r²SCAN_eV": 0.53, "final-state_part_in_r²SCAN_eV": 0.57}], "in_r²SCAN": {"bader_charge_without_and_with_the_hole_e": [1.99, 2.39], "correction_for_the_hole's_images_already_included_eV": 2.68}}], "agreement_of_the_functionals": {"shifts_whose_sign_they_agree_on": 7, "shifts_whose_sign_they_disagree_on": 0, "their_mean_span": "0.09 eV, or 6% of the shifts' mean size"}, "clean_face's_top_atoms'_binding_energies_in_r²SCAN_eV": ["Ga bonded to 4 O, 2.5 Å deep: 1122.68", "Ga bonded to 4 O, 1.2 Å deep: 1123.17", "Zn bonded to 3 O, 3.0 Å deep: 1027.48", "Zn bonded to 3 O, 1.9 Å deep: 1028.13", "O bonded to Ga and In, 0.0 Å deep: 535.19", "O bonded to 2 Ga and Zn, 3.1 Å deep: 536.43", "O bonded to Zn and 2 Ga, 0.9 Å deep: 537.14", "O bonded to Ga, Zn and In, 2.0 Å deep: 536.06", "O bonded to Ga, Zn and In, 2.1 Å deep: 536.50", "O bonded to 3 Ga, 2.8 Å deep: 535.98", "O bonded to 3 Ga, 1.5 Å deep: 537.15", "O bonded to 2 Ga, 0.4 Å deep: 535.70"], "structure": {"about": "In Å, with z along the outward normal. The atoms with lines are numbered, and the rest of the species and the slab's nearest atoms follow.", "cell_ang": [[10.829, 0.0, 0.0], [0.318, 10.751, 0.0], [0.0, 0.0, 24.0]], "atoms": ["W1 0.00 0.00 0.00", "F2 1.30 -0.27 -1.57", "F3 0.19 -2.14 -0.65", "F4 -0.90 -1.08 1.18", "Zn5 1.60 1.60 -2.67", "O6 -1.24 -0.03 -1.30", "Ga7 0.96 -2.53 -2.28", "F -0.72 1.26 1.11", "F 0.75 1.71 -0.61", "F 1.59 -0.40 0.86", "O 0.13 -1.58 -3.55", "O 2.79 -2.51 -2.09", "Ga -0.93 -0.11 -3.13", "O 1.13 -4.37 -2.59", "O 2.00 3.43 -3.03", "O -0.12 1.42 -3.56", "O 2.92 0.33 -3.61", "Ga 3.04 -4.33 -2.32", "Zn 3.90 -1.18 -2.64", "Ga 2.40 0.06 -5.37", "O -2.10 -0.72 -4.39", "In 3.21 3.53 -4.80", "Ga 0.53 -5.92 -3.37", "O 2.50 1.82 -5.94", "Zn 4.91 1.15 -3.45", "Ga -0.74 -1.76 -5.32", "O 4.81 2.99 -3.49"]}, "run_times": ["the ground state of a slab in VASP, in PBEsol and then r²SCAN and then HSE06, with its answer to a field (100 atoms): 1,779 s on 16 vCPUs (AMD EPYC).", "a core hole of a slab in VASP, in PBEsol and then r²SCAN and then HSE06, 7 runs (100 atoms): 952 to 2,139 s each on 16 vCPUs (AMD EPYC).", "a core hole of a slab in VASP, in r²SCAN and then HSE06 (100 atoms): 1,809 s on 16 vCPUs (AMD EPYC)."]}